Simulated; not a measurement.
{"series": "Selective deposition: Ta(NtBu)(NMe₂)₃ [(tert-butylimido)tris(dimethylamido)tantalum], after aniline, on two surfaces. The first is each member in turn, and the second is amorphous SiO₂ with 4.1 OH per nm²", "what_changes": "the first surface", "about": "These values are gathered from the members' own records, and the series may have further members that aren't given here. A pair of members is compared in the methods that have both. The methods disagree on it if two put it in opposite orders, each by more than any stated margin, and it's otherwise too close to tell if one is within that margin. Signs are counted likewise. A percentage is null where the mean size is within the margin. Agreement between methods doesn't show that they're right.", "quantities": [{"quantity": "the inhibitor's binding energy on the first clean surface less that on the second, in eV, which is negative where the first binds it more strongly", "methods_and_checks": ["Plane-wave PAW DFT, on periodic slabs. Learned potentials quenched any glass and proposed the poses and paths, and r²SCAN+rVV10 refined the lowest, so it gives the structures, bond lengths and charges. The other functionals' energies are single points on those structures, with hybrids only where the slab has a gap. A lower pose or path may exist, and only a few sorts of first reaction were searched. This method's transition states missed our check against measurements: r²SCAN+rVV10 put 18 of 19, mostly of small molecules on silicon and metals, lower against the gas than experiments do, and was off by 0.38 eV on average (76% of their mean size, or 3.7 decades in a rate at 250 °C), and rev-vdW-DF2 by 0.30 eV (59%). A second check judged r²SCAN+rVV10's mean errors by pass marks that we fixed beforehand. Its measurements are mostly of small molecules, and its desorptions mostly of weakly bound ones, near 200 K. The 55 free-energy barriers to desorption from metals were 22% off, mostly too high, which passes, but is no better than guessing one value for all (rev-vdW-DF2 was 30% off, mostly too low, and misses). Without Au and Ag r²SCAN+rVV10's error is 32%, which would miss. The 31 on bare oxides and graphite were 18% off, which passes (rev-vdW-DF2 was 29% off, and misses). The 20 prefactors of desorption were 1.5 decades off, mostly too high, which only just passes, but is no better than guessing one value for all. The 16 free-energy barriers to a first reaction on metals were 26% off, mostly too low, which misses (rev-vdW-DF2 was 26% off, mostly too low, and misses). The 14 free-energy barriers to a layer's decomposition on metals were 51% off, mostly too high, which misses, and is no better than guessing one value for all (rev-vdW-DF2 was 50% off, and misses). The worst was four times too high, in a perfect layer that left its fragments no free site, and 3 more layers gave no value. The 10 chances that a precursor reacts at a collision were 4.2 decades off, too high in 8, which misses, and is no better than guessing one value for all (rev-vdW-DF2 was 4.0 decades off, too high in 8, and misses). About half of those references are our estimates from the dose that saturates a face, whereas the calculation is for its best site. The 12 chances that H₂ or CH₄ reacts at a collision with a metal were 1.6 decades off, too high in 12, which passes (rev-vdW-DF2 was 1.0 decades off, too high in 10, and passes). The 43 full layers' densities were 27% off, which misses. On metals the outcome was right for 42 of 43 molecules that react on heating, and 18 of 27 that leave whole, which misses. Another 5 of its slowest cases hadn't ended. No rate was checked for a precursor of Mo, Ru or Hf, on a native oxide, or for any precursor on a layer. These are calculated steps on ideal slabs, and no forecast of whether or where a film grows, even where the methods agree. A rule that we built on such steps called 22 of 50 published cases of selective deposition rightly (44%), where always saying “no selectivity” gets 25."], "members": [{"member": "bare Cu(111)", "r²SCAN+rVV10": -0.05, "rev-vdW-DF2": 0.17, "optB88-vdW": 0.34}, {"member": "bare Ru(0001)", "r²SCAN+rVV10": -2.34, "rev-vdW-DF2": -2.0, "optB88-vdW": -1.44}, {"member": "bare W(110)", "r²SCAN+rVV10": -2.55, "rev-vdW-DF2": -2.17, "optB88-vdW": -1.6}]}]}